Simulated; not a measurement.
{"formula": "Cr2CoRu", "space_group": "Pmmm", "property": "orbital make-up of the electronic states", "method": {"name": "r²SCAN, with Löwdin's projections of the states", "program": "our DFT code", "known_error": "In our tests on 61 crystals, our DFT code and VASP agreed within 0.05 eV on a centre and 1 point on a share nine times in ten, but another choice of orbitals often changes a share by 10 to 60% of itself, and typically moves a centre by 0.1 eV, or by 0.3 for an early metal's d and 0.7 for a metal's p."}, "notes": ["Our DFT code projects the states on free atoms' orbitals, made orthogonal by Löwdin's method, and our own script averages over energy, so counts and shares are approximate.", "A shell's centre is the mean energy of the middle 80% of its filled states, over all its element's atoms, and its marks are the means around their 10% and 90% points. Its count includes its share of the bonds, so a formally empty shell has one too.", "Energies are from the Fermi level, and states are counted down to −12 eV, or −17 for Cr 3d. A shell may have gaps between its marks, so its centre is a mean and needn't be a level. Weight in a distant band can pull a mark far out, and the centre too.", "Densities of states are of both spins, and are converged to about 5%, except beside narrow peaks and in dips. Those at the Fermi level are averaged over about 0.1 eV, so beside a steep edge they take in its tail.", "The rest of the states lies in shells that aren't named, such as most elements' outer s, or in no orbital, as between the atoms. Most metals' empty p shells aren't projected on, so their neighbours' counts and shares take in part of that weight.", "The remaining notes are on the crystal's structure and ground state.", "r²SCAN puts the magnetic metals Cr, Fe and Co too low in energy beside many of their compounds, so one that has been made can seem unstable, most of all where that element is among its competing phases.", "r²SCAN can give a metal moments that are too large, or that the real one lacks, and can choose the wrong order.", "r²SCAN's large moments on Cr made several metals' volumes over 5% too large in our tests."], "caution": "The crystal's structure or ground state is in some doubt; see the notes after the results.", "values": {"filled_shells": {"Cr 3d": {"electrons_per_atom": 5.0, "centre_eV": -2.41, "lower_mark_eV": -4.4, "upper_mark_eV": -0.7}, "Co 3d": {"electrons_per_atom": 7.6, "centre_eV": -2.8, "lower_mark_eV": -4.7, "upper_mark_eV": -1.0}, "Ru 4d": {"electrons_per_atom": 7.4, "centre_eV": -3.15, "lower_mark_eV": -5.0, "upper_mark_eV": -0.8}}, "states_at_the_fermi_level_per_eV_per_atom": 1.24, "mean_states_per_eV_per_atom_in_ranges_from_the_fermi_level": {"−1.5 to 0 eV": 0.99, "−0.3 to 0 eV": 1.02, "0 to 0.3 eV": 1.14, "0 to 1.5 eV": 0.94}, "shares_at_the_fermi_level_percent": {"Cr 3d": 45, "Ru 4d": 32, "Co 3d": 17, "the rest": 6}, "states_at_the_fermi_level_per_eV_per_atom_of_its_element": {"Cr 3d": 1.1, "Co 3d": 0.86, "Ru 4d": 1.59}}, "structure": {"cell": {"a": 2.965, "b": 4.102, "c": 4.209}, "sites": [["Cr", "1a", 0, 0, 0], ["Cr", "1f", 0.5, 0.5, 0], ["Co", "1d", 0.5, 0, 0.5], ["Ru", "1g", 0, 0.5, 0.5]], "relaxed_in": "r²SCAN", "starting_structure": "a calculated one from the Alexandria database"}, "ground_state": {"method": "r²SCAN", "program": "our DFT code", "energy_above_hull_meV_per_atom": 159, "magnetic_order": "ferrimagnetic", "kind_of_order_is_decided_in_this_method": false}, "notes_on_the_results": {"notes": ["Within 1.5 eV of the Fermi level the density of states, per eV and atom and averaged over about 0.1 eV, is highest (1.53) at −1.45 eV. Within 1.5 eV of the Fermi level it is lowest (0.54) at +0.80 eV.", "The remaining notes are on the crystal's structure and ground state.", "The crystal's relaxation moved far from the starting structure.", "The crystal's relaxation began in space group P4/mmm with 4 atoms in the primitive cell, and didn't keep that symmetry.", "The magnetic order is undecided, since the runs disagree on how the lowest states rank.", "The ground state leaves out spin–orbit coupling, which is strong on Ru, and can change or remove the moments, and with them the order and any gap."]}, "run_times": {"this_property": ["Our DFT code, r²SCAN single point with density of states (4 atoms, 972 k-points, 5,632-point k-mesh for the density of states, spin-polarised): 54 s on 16 vCPUs (Intel Xeon)."]}}